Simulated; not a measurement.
{"formula": "Fr3WF8", "space_group": "I-42m", "property": "relaxed structure and formation energy", "method": {"name": "r²SCAN+U (U = 3 eV on W)", "program": "dft", "known_error": "On oxides and halides with a U in our tests, it missed measured formation enthalpies by 0.03 eV per atom and volumes by 1% on average."}, "notes": ["The values with spin–orbit coupling rest on a further run, with no atom moved and the spins started along c. All the others leave it out.", "The hull is built from a list of measured and predicted phases of these elements, in the same method. Most of those were relaxed by a learned potential and then loosely by DFT, which in a few left the potential's cell as it was.", "The energies of the metals with a U, and of O₂, F₂ and Cl₂, each have a shift that is fitted to measured formation enthalpies.", "In our tests on fluorides of Cr and Co, the method favoured the metal's higher valence by about 0.2 eV per metal atom, which bears on the energy above the hull.", "A label such as Fr1 counts that element's sites, in the structure's order.", "The formation energy is relative to bcc Fr (a calculated form, as the solid has never been made), W's fitted energy and F₂'s fitted energy.", "Our list of phases has no other structure of this formula, so none was compared.", "Nearly all the compounds of Fr from which the hull is built are copies of like elements' compounds, so a missing competing phase is likelier than usual.", "Francium has no stable isotope, so this crystal is radioactive.", "The formation energy isn't corrected for spin–orbit coupling.", "The gap in r²SCAN+U may be too narrow, but a U on Mo or W can also open a gap in a crystal that is really a metal.", "The magnetic orders were compared without spin–orbit coupling, which is strong on W, and can change which is lowest.", "r²SCAN+U can choose the wrong magnetic order, or give one to a crystal that really has none.", "A U can give moments to a compound with one d electron that really has none, as it does the metal SrVO₃, and VO₂, whose ions really pair."], "caution": "Some of these results are doubtful; see the notes after them.", "structure": {"cell": {"a": 7.27, "c": 9.213}, "sites": [["Fr", "2a", 0, 0, 0], ["Fr", "4d", 0, 0.5, 0.25], ["W", "2b", 0, 0, 0.5], ["F", "8i", 0.1139, 0.1139, 0.3246], ["F", "8i", 0.1884, 0.1884, 0.5654]], "relaxed_in": "r²SCAN+U (U = 3 eV on W)", "before_relaxation": {"source": "a guess, made by putting other elements into another crystal's structure, with its cell estimated from like compounds, by learned potentials and a fit to DFT's volumes", "space_group": "I-42m", "cell": {"a": 7.137, "c": 9.519}, "sites": [["Fr", "2a", 0, 0, 0], ["Fr", "4d", 0, 0.5, 0.25], ["W", "2b", 0, 0, 0.5], ["F", "8i", 0.1184, 0.1184, 0.3264], ["F", "8i", 0.1953, 0.1953, 0.5622]]}}, "values": {"formation_energy_eV_per_atom": -2.957, "energy_above_hull_meV_per_atom": 0, "band_gap_eV": 3.51, "gap_is_direct": false, "least_direct_gap_eV": 3.67, "density_g_per_cm3": 6.85, "volume_Å3_per_atom": 20.29, "magnetic_order": "ferromagnetic", "kind_of_order_is_decided_in_this_method": false, "net_moment_μB_per_formula_unit": 1.0, "band_gap_with_spin_orbit_eV": 3.41, "dimensions_of_bonding": 3, "is_polar": false, "nearest_neighbours_Å": {"W–F": 2.0, "Fr–F": 3.01}, "neighbours": {"Fr1": "8 F (4 at 3.21 and 4 at 3.26 Å)", "Fr2": "8 F (4 at 3.01 and 4 at 3.15 Å) [4 more F at 3.93 Å]", "W": "8 F (4 at 2.00 and 4 at 2.03 Å) [WF₈ triangular dodecahedron]", "F1": "1 W at 2.00 Å and 3 Fr (2 at 3.01 and 1 at 3.21 Å)", "F2": "1 W at 2.03 Å and 3 Fr (2 at 3.15 and 1 at 3.26 Å)"}, "lowest_mixture_of_other_formulas": [{"formula": "Fr2WF7", "space_group": "C2/c", "share_of_atoms": 0.833, "formation_energy_eV_per_atom": -2.968, "structure_is_by_analogy": true}, {"formula": "FrF", "space_group": "Fm-3m", "share_of_atoms": 0.167, "formation_energy_eV_per_atom": -2.771, "structure_is_by_analogy": true}], "energy_above_that_mixture_meV_per_atom": -22}, "notes_on_the_results": {"notes": ["DFT reaches this structure both by itself and after a learned potential has taken the relaxation's first steps. No distortion of lower symmetry was looked for, except any that an order of spins or orbitals brings, so the crystal may be unstable against one.", "Another state ties with parallel spins, which are shown by convention.", "The lowest orders that were compared lie within 1 meV per magnetic atom of each other, so in this method the crystal would order only below about 10 K, if at all, unless other pairs of spins couple more strongly.", "The relaxed crystal is itself among the listed phases, one built by analogy with a form of Cs₃WF₈.", "The magnetic order is undecided, since the lowest states are too close to rank with confidence.", "The gap depends on the order: in r²SCAN+U and on the same k-points, another state, with opposed spins and no net moment, has a gap that is 0.12 eV wider.", "Occupations of the d shells' natural orbitals, out of 1 for each spin, with U = 3 eV on W: W, majority 0.98, 0.29 × 2, 0.28 × 2 and minority 0.28, 0.27 × 2, 0.25, 0.16.", "The electrons with a U may settle in several states, and this is the lowest that a search found in this cell.", "The band gap is indirect, from the zone-boundary point k = (0.5, 0.5, 0.5) to the zone-boundary point k = (0, 0, 1). Both edges of the gap belong to the majority spin. The least direct gap within one spin lies at the zone-boundary point k = (0, 0, 1). Here k is in the reciprocal axes of the conventional cell."]}, "run_times": {"relaxation_and_ground_state": ["The learned potential PET-MAD, first guess at the structure, which DFT may not use (12 atoms): 8 s on 4 vCPUs (AMD EPYC).", "r²SCAN+U single point, 12 runs: from 21 s (12 atoms, 3×3×3 k-mesh, light settings) to 94 s (12 atoms, 192 k-points, spin-polarised) on 4 vCPUs (Intel Xeon), summing to 9.8 min.", "r²SCAN+U single point (24 atoms, 96 k-points, spin-polarised): 87 s on 16 vCPUs (Intel Xeon).", "r²SCAN+U search for the lowest filling of the orbitals, 3 runs (12 atoms, 16 k-points, spin-polarised, light settings): 22 to 41 s each on 4 vCPUs (Intel Xeon), summing to 1.7 min.", "r²SCAN+U relaxation, 2 runs (12 atoms, spin-polarised): 2.1 min (3×3×3 k-mesh, 4 steps) and 4.2 min (45 k-points, 7 steps) on 4 vCPUs (Intel Xeon).", "r²SCAN+U single point with band energies, 2 runs (12 atoms, 192 k-points, spin-polarised): 28 s (bands at 18 k-points) and 40 s (bands at 38 k-points) on 16 vCPUs (Intel Xeon).", "r²SCAN+U single point with band energies (12 atoms, 3×3×3 k-mesh, bands at 13 k-points, spin-polarised): 61 s on 4 vCPUs (Intel Xeon).", "r²SCAN+U+SOC single point with band energies, 2 runs (12 atoms, 3×3×3 k-mesh): 53 s (bands at 13 k-points) and 6.0 min (with a search for the band edges over many further k-points) on 16 vCPUs (Intel Xeon).", "Together these used 3.8 vCPU-hours."]}}